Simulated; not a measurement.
{"formula": "Pd2RhTe2", "space_group": "Ibam", "property": "electric field gradients and quadrupole couplings", "method": {"name": "r²SCAN", "program": "our DFT code", "known_error": "In our tests on 74 crystals, 83 quadrupole couplings of various elements lay typically 10% from the measured ones, and within 25% four times in five, though small ones can be far off."}, "notes": ["The gradients are for atoms at rest. Vzz is the tensor's principal value of largest size. A coupling is the size of eQVzz/h, for the isotope's tabulated quadrupole moment Q (Stone, IAEA, INDC(NDS)-0833, 2021).", "Spin–orbit coupling is left out, which can move the gradients at and beside Te. In our tests it moved some heavy elements' by next to nothing, and Bi's in Bi₂Se₃ by over half.", "The gradient at Pd is what is left of large parts that cancel. In our repeats of gradients over 0.3 × 10²¹ V/m² that passed our other checks, our DFT code's and VASP's sizes differed by over a quarter at 3 of 36 sites of Pd and 12 of 55 of Pt."], "caution": "Some of these results are doubtful; see the notes after them.", "structure": {"cell": {"a": 6.431, "b": 10.956, "c": 5.534}, "sites": [["Pd", "8j", 0.138, 0.391, 0], ["Rh", "4a", 0, 0, 0.25], ["Te", "8j", 0.2338, 0.145, 0]], "relaxed_in": "r²SCAN", "starting_structure": "a calculated one from the Open Quantum Materials Database"}, "values": {"sites": {"Pd": {"Vzz_1e21_V_per_m2": -3.24, "asymmetry": 0.83, "Vzz_axis": "at 25° to its shortest bond (to Te)", "isotope": "105Pd", "quadrupole_coupling_size_MHz": 51.7, "highest_NQR_line_MHz": 14.1}, "Rh": {"Vzz_1e21_V_per_m2": 3.12, "asymmetry": 0.41}, "Te": {"Vzz_1e21_V_per_m2": 9.42, "asymmetry": 0.5}}}, "ground_state": {"method": "r²SCAN", "program": "our DFT code", "energy_above_hull_meV_per_atom": 0, "magnetic_order": "none"}, "notes_on_the_results": {"notes": ["At Pd, a coarser mesh of k-points changes the gradient by 6%.", "By Löwdin's projections, Pd's d orbitals hold 9.38 electrons, and dxy + dx²−y² − (dxz + dyz)/2 − dz² is +0.01, with z along the axis of Vzz. These counts move charge from anions to cations, so they compare only between sites with like neighbours, and to about 0.03 electron. A positive imbalance makes Vzz more positive, but uneven p orbitals, which aren't counted, often outweigh it.", "At Rh and Te, a coarser mesh of k-points may change the gradient by up to a quarter, or by 0.04 × 10²¹ V/m² where it is small.", "Where the asymmetry is near 1, Vzz's sign and axis say little."]}, "run_times": {"this_property": ["Our DFT code, r²SCAN single point with electric field gradients, 2 runs (10 atoms): 14 s (960 k-points) and 27 s (2,025 k-points) on 16 vCPUs (AMD EPYC).", "Our DFT code, r²SCAN single point (10 atoms, 576 k-points): 15 s on 16 vCPUs (AMD EPYC).", "Together these used 15 vCPU-minutes."]}}